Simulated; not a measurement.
{"property": "binding energies and charge levels of a defect pair", "host": "4H-SiC", "formula": "SiC", "space_group": "P6_3mc", "defect": "B on a site of Si next to B on a site of Si", "symbol": "B_Si–B_Si", "method": "The defects' values and the gaps are calculated by DFT, and not measured. The main ones are the hybrid HSE06's, with r²SCAN's beside them where those were obtained. The program is the DFT code, a plane-wave PAW code, at 420 eV, with one mean-value k-point in each supercell. In every functional the cell is held at r²SCAN's lattice, and the host's sites and the distances between them are r²SCAN's. At each charge r²SCAN relaxed many starts in the small cell (sites, bonds made or broken, spins and random moves), and the best of those in the main cell. HSE06 then relaxed the best few at the charges that might be stable, with further starts where a carrier might settle on one atom. In the main cell the lowest states' energies add r²SCAN's change from that k-point to a 2×2×2 mesh. Charged cells have Kumagai and Oba's correction (Phys. Rev. B 89, 195205), by our own code, with the static permittivity. Band edges are the perfect crystal's in the same functional, a hybrid's from a coarse mesh plus r²SCAN's change to a fine one, and they aren't shifted to the measured gap. As a check of the size, r²SCAN's lowest structures were relaxed again in the large cell. There is no spin–orbit coupling, dispersion term or vibrational energy. Each run's spin is collinear and fixed. Open shells with no net spin were tried only on dangling bonds in a covalent crystal, or where some moments had turned over by themselves. Holes on separate anions were mostly tried only with parallel spins, so their net spin is undecided.", "known_error": "Against 60 measured levels of pairs, most of them in Si and none a deep one in an oxide, this method's HSE06 missed by 0.09 eV on average and by at most 0.42, so close levels or spins may be in the wrong order, and 14 of the 60 came out metastable or at or beyond a band's edge. Against 18 measured binding energies HSE06 missed by 0.21 eV on average and by at most 0.74, nearly always binding too strongly. Other functionals' values weren't checked against measurements. Levels in wide-gap oxides and nitrides are probably less sure, since they move with the share of exact exchange. The large cell moved about 95% of r²SCAN's levels and bindings by 0.09 eV or less, though it tends to move a layered host's further. Searching 61 defects again, with three times the random moves, found a lower state in HSE06 for 5 of them, by 0.2 to 0.5 eV, and at 7 of 183 stable charges.", "definitions": "The two parts are nearest neighbours of their kinds of site, and an interstitial lies beside its partner or on an atom beside it. A binding energy is the separate parts' energy less the pair's, so it's positive where they attract. At a fixed charge the parts share it in the cheapest way that their counted states allow, which may leave a hole (h⁺) or an electron (e⁻) to the crystal. At a given Fermi level each has its own stable charge, and electrons come and go at that level. A neutral defect is the lowest of its neutral state and its charged ones with their carriers given to the crystal, at the band's edge or self-trapped. Each charge has the lowest sites, shape and spin that were found for it, so a level may join states on unlike sites. Levels are thermodynamic. Stable charges, structures and unlabelled values are HSE06's. A level at or just beyond an edge is of a localised state, and may lie inside the real gap, above all where HSE06's is too narrow. Another functional's values are for the same charges, from its own valence band, and may lie outside its own gap. They're left out where no such state was obtained in it, or its lowest isn't counted. A state isn't counted if a carrier has over 30% of its weight spread on the far half of the atoms, so shallow, hydrogen-like levels are missing, and such a donor or acceptor shows as charged across the gap. Nor is one in which the host breaks down at an extreme charge, by joining its anions with more holes than the parts bring or by further atoms leaving their sites, though most that have a milder charge's shape do count, as do most pairs with v_O at +2. Such states weren't searched in full. A state's energy is its cell's less the perfect cell's, with its electrons exchanged at the valence band's top and no reservoir for its atoms. Its nearest atoms are in Å from its middle. An atom's moment is the spin in its share of the cell, which can be a neighbour's dangling bond's. A small v is a vacancy.", "notes_with_values_in_HSE06_unless_they_name_another_method": ["Some of these results are doubtful; see the notes after them."], "band_gap_eV": {"HSE06": 3.14, "r2SCAN": 2.6}, "binding_energies": {"at_fixed_charge": [{"reaction": "B_Si(0) + B_Si(0) → B_Si–B_Si(0)", "binding_eV": {"HSE06": 0.91}}, {"reaction": "B_Si(-1) + B_Si(0) → B_Si–B_Si(-1)", "binding_eV": {"HSE06": 0.26}}, {"reaction": "B_Si(-1) + B_Si(-1) → B_Si–B_Si(-2)", "binding_eV": {"HSE06": -0.57, "r2SCAN": -0.55, "r2SCAN_in_the_large_cell": -0.53}}], "by_fermi_level_in_HSE06": [{"fermi_level": "the valence band's top", "reaction": "B_Si(0) + B_Si(0) → B_Si–B_Si(0)", "binding_eV": {"HSE06": 0.91}}, {"fermi_level": "mid-gap", "reaction": "B_Si(-1) + B_Si(-1) → B_Si–B_Si(-2)", "binding_eV": {"HSE06": -0.57}}, {"fermi_level": "the conduction band's bottom", "reaction": "B_Si(-1) + B_Si(-1) → B_Si–B_Si(-2)", "binding_eV": {"HSE06": -0.57}}], "between_neutral_defects_in_HSE06": {"binding_eV": {"HSE06": 0.91}, "with_their_carriers_in_the_crystal": []}}, "stable_charges_in_HSE06": [0, -1, -2], "charge_transition_levels": [{"transition": "(0/-1)", "above_valence_band_eV": {"HSE06": 0.95, "r2SCAN": 0.58, "r2SCAN_in_the_large_cell": 0.56}, "below_conduction_band_in_HSE06_eV": 2.19}, {"transition": "(-1/-2)", "above_valence_band_eV": {"HSE06": 1.12, "r2SCAN": 0.82, "r2SCAN_in_the_large_cell": 0.79}, "below_conduction_band_in_HSE06_eV": 2.02}], "levels_at_or_just_beyond_an_edge_in_HSE06": [{"transition": "(+2/0)", "above_valence_band_eV": {"HSE06": -0.04, "r2SCAN": -0.51, "r2SCAN_in_the_large_cell": -0.49}, "below_conduction_band_in_HSE06_eV": 3.18}], "parts_alone": {"B_Si": {"stable_charges_in_HSE06": [0, -1], "charge_transition_levels": [{"transition": "(0/-1)", "above_valence_band_eV": {"HSE06": 0.29}, "below_conduction_band_in_HSE06_eV": 2.85}], "levels_at_or_just_beyond_an_edge_in_HSE06": [{"transition": "(+1/0)", "above_valence_band_eV": {"HSE06": -0.08}, "below_conduction_band_in_HSE06_eV": 3.22}]}}, "states": [{"method": "HSE06, with r²SCAN's change to the finer mesh in its energy", "charge": 2, "stable_for_fermi_levels_eV": null, "net_spin_μB": 0, "structure": "One C lies between the sites, with 1 C at 1.44 Å, 1 B at 1.51 Å and 1 Si at 2.06 Å. One B lies 0.47 Å from a 4-fold site of Si, with 3 C at 1.63 Å. One B lies 0.47 Å from a 4-fold site of Si, with 3 C at 1.51 to 1.60 Å. A 4-fold site of C is empty, 1.54 Å from the C, 2.35 Å from the B and 2.16 Å from the B.", "energy_eV": {"HSE06": 965.829}, "of_which_Kumagai_Oba_correction_eV": 0.384}, {"method": "HSE06, with r²SCAN's change to the finer mesh in its energy", "charge": 1, "stable_for_fermi_levels_eV": null, "net_spin_μB": 1, "structure": "One B lies 0.39 Å from a 4-fold site of Si, with 3 C at 1.52 to 1.63 Å. One B lies 0.47 Å from a 4-fold site of Si, with 3 C at 1.62 to 1.64 Å. One C lies between the sites, with 1 B at 1.52 Å, 1 C at 1.63 Å and 1 Si at 2.13 Å. A 4-fold site of C is empty, 2.07 Å from the B, 2.36 Å from the B and 1.16 Å from the C. Its largest moments, in μB, are 0.45 on C.", "energy_eV": {"HSE06": 966.249}, "of_which_Kumagai_Oba_correction_eV": 0.03}, {"method": "HSE06, with r²SCAN's change to the finer mesh in its energy", "charge": 0, "stable_for_fermi_levels_eV": [0.0, 0.95], "net_spin_μB": 0, "structure": "One B lies on a 4-fold site of Si, with 4 C at 1.59 to 1.95 Å. One B lies 0.46 Å from a 4-fold site of Si, with 3 C at 1.63 to 1.64 Å. Those two atoms are 3.40 Å apart.", "energy_eV": {"HSE06": 965.756}, "of_which_Kumagai_Oba_correction_eV": 0, "nearest_atoms": ["B 0.80 -1.50 -0.04", "B -0.80 1.50 0.04", "C -0.57 -1.20 -0.77", "C 0.60 1.91 -0.68", "C -0.81 1.13 1.63", "C -2.22 1.92 -0.68", "C 2.18 -0.77 -0.69", "C 0.75 -1.58 1.66", "C 0.67 -3.31 -0.75"], "next_state_found": {"method": "HSE06, with r²SCAN's change to the finer mesh in its energy", "higher_by_eV": {"HSE06": 0.03}, "net_spin_μB": 0, "structure": "One B lies on a 4-fold site of Si, with 4 C at 1.58 to 1.95 Å. One B lies 0.47 Å from a 4-fold site of Si, with 3 C at 1.63 to 1.64 Å. Those two atoms are 3.39 Å apart."}}, {"method": "HSE06, with r²SCAN's change to the finer mesh in its energy", "charge": -1, "stable_for_fermi_levels_eV": [0.95, 1.12], "net_spin_μB": 1, "structure": "One B lies on a 4-fold site of Si, with 4 C at 1.67 to 1.79 Å. One B lies 0.37 Å from a 4-fold site of Si, with 3 C at 1.65 to 1.66 Å. Those two atoms are 3.39 Å apart. Its largest moments, in μB, are 0.59 on C.", "energy_eV": {"HSE06": 966.703}, "of_which_Kumagai_Oba_correction_eV": 0.293, "nearest_atoms": ["B 0.78 -1.51 -0.06", "B -0.78 1.51 0.06", "C 0.63 2.01 -0.63", "C -2.19 2.01 -0.63", "C -0.78 1.21 1.69", "C -0.63 -0.87 -0.69", "C 2.19 -0.68 -0.65", "C 0.77 -1.50 1.71", "C 0.77 -3.20 -0.66"], "next_state_found": {"method": "HSE06, with r²SCAN's change to the finer mesh in its energy", "higher_by_eV": {"HSE06": 0.04}, "net_spin_μB": 1, "structure": "One B lies on a 4-fold site of Si, with 4 C at 1.67 to 1.79 Å. One B lies 0.38 Å from a 4-fold site of Si, with 3 C at 1.65 Å. Those two atoms are 3.40 Å apart. Its largest moments, in μB, are 0.60 on C."}}, {"method": "HSE06, with r²SCAN's change to the finer mesh in its energy", "charge": -2, "stable_for_fermi_levels_eV": [1.12, 3.14], "net_spin_μB": 0, "structure": "One B lies on a 4-fold site of Si, with 4 C at 1.76 to 1.80 Å. One B lies on a 4-fold site of Si, with 4 C at 1.76 to 1.80 Å. Those two atoms are 2.99 Å apart.", "energy_eV": {"HSE06": 967.824}, "of_which_Kumagai_Oba_correction_eV": 0.917, "nearest_atoms": ["B 0.75 -1.29 0.00", "B -0.75 1.29 0.00", "C 2.20 -0.50 -0.59", "C 0.66 2.16 -0.59", "C -0.67 -0.39 -0.54", "C -0.77 1.33 1.78", "C 0.77 -1.33 1.78", "C -2.21 2.15 -0.59", "C 0.76 -2.99 -0.59"], "next_state_found": {"method": "HSE06, with r²SCAN's change to the finer mesh in its energy", "higher_by_eV": {"HSE06": 0.07}, "net_spin_μB": 0, "structure": "One B lies on a 4-fold site of Si, with 4 C at 1.76 to 1.79 Å. One B lies on a 4-fold site of Si, with 4 C at 1.76 to 1.79 Å. Those two atoms are 2.97 Å apart."}}], "search": {"charges_tried": [-4, -3, -2, -1, 0, 1, 2, 3, 4], "r2SCAN_relaxations_in_the_small_cell": 520, "r2SCAN_relaxations_in_the_main_cell": 63, "HSE06_relaxations": 23}, "host_crystal": {"lattice": "relaxed in r²SCAN", "primitive_cell_Å": ["3.0775 0.0000 0.0000", "-1.5388 2.6652 0.0000", "0.0000 0.0000 10.0765"], "atoms_Å": ["Si 0.0000 0.0000 10.0762", "Si 0.0000 0.0000 5.0380", "Si 0.0000 1.7768 2.5194", "Si 1.5388 0.8884 7.5577", "C 0.0000 0.0000 1.8885", "C 0.0000 0.0000 6.9268", "C 0.0000 1.7768 4.4143", "C 1.5388 0.8884 9.4526"], "static_permittivity_in_r2SCAN_xx_yy_zz": [9.7, 9.7, 10.4], "supercells": {"small": {"atoms": 96, "nearest_image_Å": 10.7}, "main": {"atoms": 160, "nearest_image_Å": 12.3, "matrix": [[0, 4, 0], [2, -1, -1], [-5, -2, 0]], "k_point": [0.188, 0.145, 0.25]}, "large": {"atoms": 320, "nearest_image_Å": 15.9}}}, "notes_on_the_results": {"notes_with_values_in_HSE06_unless_they_name_another_method": ["B_Si–B_Si(+2) has more of the host's atoms off their sites than at -2, so its further carriers may be held by the rearranged host as much as by the defect."]}, "run_times": ["search of many r²SCAN relaxations, four at a time, in the small cell, 11 runs (96 atoms): 654 to 1,257 s each on 16 vCPUs (AMD EPYC).", "r²SCAN relaxation, in the main cell, 64 runs: 28 to 203 s each on 8 vCPUs (AMD EPYC, Intel Xeon).", "HSE06 band edges, in the primitive cell (8 atoms): 8 s on 32 vCPUs (AMD EPYC).", "r²SCAN band edges, in the primitive cell, 2 runs (8 atoms): 6 to 10 s each on 32 vCPUs (AMD EPYC).", "HSE06 relaxation, in the main cell, 24 runs: 5 to 12 s each on one H100.", "r²SCAN single point, in the main cell on 2×2×2 k-points, 33 runs: 29 to 92 s each on 16 vCPUs (AMD EPYC).", "r²SCAN single point, in the main cell, 12 runs: 20 to 51 s each on 8 vCPUs (AMD EPYC, Intel Xeon).", "r²SCAN relaxation, in the large cell: 31 s on 32 vCPUs (AMD EPYC).", "r²SCAN relaxation, in the large cell, 4 runs: 4 to 6 s each on one H100."]}